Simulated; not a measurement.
{"title": "Infrared bands before and after a step. Cl* + H* → HCl(g), at two neighbouring top atoms (Ge–Cl and Ge–H) on otherwise H-covered Si(111)", "sort": "recombinative desorption", "process": "epitaxy on Si from the vapour, or its doping, pretreatment or contamination", "equation": "Cl* + H* → HCl(g)", "surface": "H-covered Si(111): unreconstructed. Each dangling bond bears H, except at the reacting site. The site is two neighbouring top atoms (Ge and Ge), of which the first bears Cl and the second H. In the equation, * marks a group on the surface.", "series": [{"series": "recombinative desorption, as the face changes (reaction: Cl* + H* → HCl(g); crystal: Si; cover of the other sites: H; site's atoms: Ge and Ge)", "what_changes": "the face", "here": "(111), at two neighbouring top atoms (Ge–Cl and Ge–H)"}, {"series": "recombinative desorption, as the reaction changes (crystal: Si; face: (111); cover of the other sites: H; site: two neighbouring top atoms; site's atoms: Ge and Ge)", "what_changes": "the reaction", "here": "Cl* + H* → HCl(g), at two neighbouring top atoms (Ge–Cl and Ge–H)"}, {"series": "recombinative desorption, as the site's atoms change (reaction: Cl* + H* → HCl(g); crystal: Si; face: (111); cover of the other sites: H; site: two neighbouring top atoms)", "what_changes": "the site's atoms", "here": "at two neighbouring top atoms (Ge–Cl and Ge–H)"}], "method": {"structures": "The slab has 8 atomic layers, and was built at the bulk's r²SCAN+rVV10 lattice constants. Its lowest two layers are held, as is the underside's ending of H. The top's reconstruction and cover were chosen, and weren't tested against others. A learned potential (or in a few steps a rule) proposed the step's product, and r²SCAN+rVV10 in our DFT code relaxed it and the surface before the step. Lower forms may exist. The periodic cell is 11.53 by 11.53 Å at 120°, with about 10 Å of vacuum along z. For this record each method relaxed all but the 27 held atoms again, in that same cell, by our quasi-Newton optimiser on VASP's forces, to 0.015 eV/Å unless a doubt says otherwise.", "dft": "Plane-wave PAW DFT in VASP 6.6.1, with a cutoff of 520 eV, a 2×2 mesh of k-points shifted from Γ by 0.5 and 0.5 of a step, Gaussian smearing of 0.02 eV, a dipole correction, and no spin unless a note says so. A value is r²SCAN+rVV10's unless it names another method.", "vibrations": "Each method's force constants are from central differences of its forces, at ±0.03 Å, or ±0.015 Å for an H on C, N, O, F or another H. Only the atoms whose positions are listed move: the added and the reacting groups, some other groups whose bond to H the step stretches, shortens or turns, and some of the atoms that hold them. The others are held in place, and atoms that a translation of the slab relates share their constants.", "bands": "A band gathers nearby modes with one assignment, and gives their summed intensity and their mean wavenumber, weighted by the intensities of r²SCAN+rVV10's modes. Another method's modes, and those with every moving H replaced by D, are matched by overlap, and left out where that is poor. Modes under 300 cm⁻¹ aren't given, nor the slab's own, nor most that are dark because like groups move out of phase. A band's coupling is the kinetic energy that the held neighbours would have as free masses, as a share of its own. It's stated from 4%, where the band is less sure, and the band is left out from 8%, or from 30% for a ligand's own motion. Some that are given still lie among the slab's own phonons, and would mix with them.", "assignments": "Our code makes the assignments, by each bond's share of the potential energy and the bends' kinetic energies. Shares are rough for bends, and for bonds in a ring or a bridge, so a name with a share under half is unsure too. “On” lists a group's bonded neighbours, and a dash says nothing of a bond's order. A force constant is the Cartesian one between the bond's two atoms, along the bond, and not a valence one.", "intensities": "An intensity is the usual double-harmonic one, per mole of cells, for only the named directions of the field. The normal one is from the slope of the whole cell's dipole, so it includes the slab's screening, and is that for a field in the vacuum. That slope is found from the forces in fields of ±0.1 V/Å. The in-plane one sums both directions, from PBEsol's Born charges by perturbation theory, with no dipole correction. These are rough on so few k-points, and what their sum misses zero by is taken off the slab's own heavy atoms. ", "anharmonicity": "“With anharmonicity” is an estimate for stretches of H, which takes each bond as a Morse oscillator whose exponent is from DFT's forces at ±0.06 Å, with one exponent for all of a carbon's H. It's rough for hydrogen-bonded groups."}, "known_errors": ["Against 31 measured bands of groups on semiconductors, r²SCAN+rVV10's wavenumbers (with anharmonicity for stretches of H, and otherwise harmonic) are a median 0.6% off, or 12 cm⁻¹, with 12 too high. 30 are within 6%, and the worst is 7% off. Of 23 differences of 20 cm⁻¹ or more between like bands, 23 have the right sign, and their median error is 30%. That passed our marks, which were a median of 2.5%, nine in ten within 6%, four signs in five, and differences to 50%.", "Intensities weren't checked on surfaces. In 21 measured bands of 8 small gases, r²SCAN+rVV10's are a median 18% off, and lie between 0.7 and 1.6 times the measured ones, which are themselves unsure by 10 to 20%.", "On 10 structures, letting one more shell of atoms move moved the bands above 1200 cm⁻¹ by a median of under 0.1% (at most 0.9%), and moved or split the lower ones by a median 0.7% (at most 7.4%). The former's intensities of over 10 km/mol changed by a median of under 1% (at most 87%).", "On 10 structures, a cutoff of 800 eV with finer grids (or on a metal a finer k-mesh and semicore shells) moved the bands above 1200 cm⁻¹ by a median 0.4% (at most 0.9%), and moved or split the lower ones by a median 0.2% (at most 2.1%). The former's intensities of over 10 km/mol changed by a median 3% (at most 25%).", "Wavenumbers are unscaled, and are for this one structure at rest, with its periodic images moving in phase. Overtones, Fermi resonances, line widths, temperature, other conformers and sites, and coupling to groups that are held are all left out."], "before_the_step": {"moving_atoms": "Ge₂HCl", "modes_given": "4 of 12", "bands": [{"assignment": "Ge–H stretch of GeH on three Si", "at": "Ge1", "modes": 1, "harmonic_per_cm": {"r²SCAN+rVV10": 2078, "rev-vdW-DF2": 1989, "PBEsol": 2020}, "with_anharmonicity_per_cm": 1999, "harmonic_with_D_per_cm": 1479, "normal_intensity_km_per_mol": {"r²SCAN+rVV10": 16, "rev-vdW-DF2": 15, "PBEsol": 12}, "in_plane_intensity_km_per_mol": {"PBEsol": 0.1}, "bond_Å": {"r²SCAN+rVV10": 1.538, "rev-vdW-DF2": 1.553, "PBEsol": 1.546}, "force_constant_eV_per_Å2": 15.1}, {"assignment": "bend of GeH on three Si", "at": "Ge1", "modes": 2, "harmonic_per_cm": {"r²SCAN+rVV10": 570, "rev-vdW-DF2": 549, "PBEsol": 546}, "range_per_cm": [566, 575], "harmonic_with_D_per_cm": 407, "normal_intensity_km_per_mol": {"r²SCAN+rVV10": 0.0, "rev-vdW-DF2": 0.0, "PBEsol": 0.0}, "in_plane_intensity_km_per_mol": {"PBEsol": 600}}, {"assignment": "Ge–Cl stretch of Cl on Ge", "at": "Cl90", "modes": 1, "harmonic_per_cm": {"r²SCAN+rVV10": 373, "rev-vdW-DF2": 358, "PBEsol": 367}, "harmonic_with_D_per_cm": 373, "normal_intensity_km_per_mol": {"r²SCAN+rVV10": 15, "rev-vdW-DF2": 13, "PBEsol": 13}, "in_plane_intensity_km_per_mol": {"PBEsol": 0.0}, "bond_Å": {"r²SCAN+rVV10": 2.202, "rev-vdW-DF2": 2.22, "PBEsol": 2.201}, "force_constant_eV_per_Å2": 10.9}], "agreement": "rev-vdW-DF2's wavenumbers lie a mean 4.0% below r²SCAN+rVV10's, and it agrees on the order of 1 of 1 pair of bands 20 to 200 cm⁻¹ apart. PBEsol's wavenumbers lie a mean 2.9% below r²SCAN+rVV10's, and it agrees on the order of 1 of 1 pair of bands 20 to 200 cm⁻¹ apart.", "positions_Å": "Ge1 -0.01 2.21 16.45; Ge5 1.93 5.55 16.34; H89 0.00 2.21 17.98; Cl90 1.92 5.55 18.54"}, "difference_spectrum": {"about": "r²SCAN+rVV10's harmonic spectrum of the moving groups alone, after the step less before, for a field along the normal, with Gaussian lines 20 cm⁻¹ wide at half height. These are its largest peaks above 950 cm⁻¹ that come from the bands given, each as the km/mol of one line of the same height. A band that only shifts makes a loss beside a gain, though one of the two can be too low or too weak to be listed. Gases aren't included. Nor are any groups that were held, whose intensities can change by as much or more, as an adsorbate screens or turns them.", "peaks": [{"per_cm": 2078, "loss": 16, "mostly": "Ge–H stretch of GeH on three Si"}]}, "notes": ["No bands were calculated after the step, where the reacting site has only bare atoms."], "run_times": ["r²SCAN+rVV10 relaxation in VASP, after a rough warm-up in PBEsol (90 atoms): 550 s on 32 vCPUs (AMD EPYC).", "r²SCAN+rVV10 force constants and dipole derivatives by finite differences in VASP, after a rough warm-up in PBEsol (90 atoms): 5,107 s on 32 vCPUs (AMD EPYC).", "r²SCAN+rVV10 forces in two fields along the normal in VASP, after a rough warm-up in PBEsol (90 atoms): 774 s on 32 vCPUs (AMD EPYC).", "rev-vdW-DF2 relaxation in VASP, after a rough warm-up in PBEsol (90 atoms): 751 s on 16 vCPUs (AMD EPYC).", "rev-vdW-DF2 force constants and dipole derivatives by finite differences in VASP, after a rough warm-up in PBEsol (90 atoms): 5,082 s on 16 vCPUs (AMD EPYC).", "rev-vdW-DF2 forces in two fields along the normal in VASP, after a rough warm-up in PBEsol (90 atoms): 715 s on 16 vCPUs (AMD EPYC).", "PBEsol relaxation in VASP, after a rough warm-up in PBEsol (90 atoms): 411 s on 16 vCPUs (AMD EPYC).", "PBEsol force constants and dipole derivatives by finite differences in VASP, after a rough warm-up in PBEsol (90 atoms): 3,082 s on 16 vCPUs (AMD EPYC).", "PBEsol Born charges by perturbation theory in VASP, after a rough warm-up in PBEsol (90 atoms): 3,492 s on 16 vCPUs (AMD EPYC).", "PBEsol forces in two fields along the normal in VASP, after a rough warm-up in PBEsol (90 atoms): 647 s on 16 vCPUs (AMD EPYC)."]}